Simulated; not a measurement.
{"step": "Mo(CH2CHCH2)Cp(CO)2* → Mo(CH2CHCH2)(CO)2* + (Cp)*", "covered_by": "O*, 8 in the cell, or 4.6 a nm²", "abbreviations": {"Cp": "cyclopentadienyl, C5H5"}, "face": "Mo(110)", "about": "Part of a network of reactions for the thermal atomic layer deposition of Mo on itself. The slab was cut from the crystal at rev-vdW-DF2's lattice (a = 3.149 Å), and is 6.7 Å thick, with its lowest 50% of atoms held. In rev-vdW-DF2's tests of this slab with Cl, CO and an adatom, a finer k-mesh than the energies' moved an energy of adsorption by up to 0.03 eV (1.5%), a wider cell (where the site was the same) by 0.02 eV (0.8%), and more held layers by 0.02 eV (0.9%), where the percentages are of those energies' mean size. ", "method": "Plane-wave PAW DFT in our DFT code. rev-vdW-DF2 made the structures and vibrations, from starts that learned potentials proposed, and r²SCAN+rVV10, optB88-vdW and RPBE are single points on those structures. optB88-vdW is close kin to rev-vdW-DF2, so their agreement shows little. RPBE has no dispersion, so it binds large fragments too weakly, to the slab and to each other. A star marks what is adsorbed. Energies are electronic, with no zero-point energy unless they say so. PET-MAD ran with D3 dispersion. The slab is Mo100, with its lowest 50 atoms held, in a cell of 1.75 nm² by 25 Å, with a dipole correction. Its k-mesh is 2×2 shifted for structures and 3×3 for energies, which are extrapolated from a Gaussian smearing of 0.2 eV. Each energy had a search for lower electronic states. rev-vdW-DF2's also tested for a magnet, and the other methods have spin only where it found one. In a bond or a structure the slab's atoms are marked (s) and the layer's (l), and z is from the slab's highest atom under the layer alone. Atoms count as bonded within 1.22 times the sum of their covalent radii plus 0.1 Å, and hollows of different stacking aren't told apart. Wavenumbers are with the slab held still, so by the reduced mass the stretch of a bond to one of its atoms is too low, by up to about half where that atom is much the lighter. The layer is held still too, so the stretch of a heavy atom's bond to one of its light atoms can be several times too low. The layer's copies are spectators, and whatever the equation names is added to them. Every structure has that same count, which stay whole on the slab but are arranged anew, and its energy is taken against the layer alone, as its own search arranged it, which needn't be the lowest way. What is added can squeeze the spectators into the rest of a small cell, which can cost more than on a wide face at this coverage. Only a metal atom that is added, bare or in a complex, may bond to spectators, and not if one of its ligands is their like. Any other bond to one counts as another species, and so as another step. Whether such a layer would form, or last at a process's temperature, isn't tested here. Each reactant and product is at its lowest found, in a cell of its own with the whole layer. But Mo(CH2CHCH2)Cp(CO)2* was sought by landing the free molecule, so a lower form may lie behind a barrier. A path may pass through such a form, and the values still count from the given one.", "the_layer_alone_in_rev-vdW-DF2": {"copies_by_their_bonds": {"O to 3 Mo": 8}}, "search": "The learned potential PET-MAD began 32 scans, tried tops in 96 further arrangements of the spectators, and refined the lowest. DFT tried 3 of its lowest paths, and a lower one may exist. Moves between sites, of the spectators too, are taken to be faster than the step.", "known_errors": ["Against 15 barriers of small molecules on Ru, Rh, Ir and NiAl, derived from measurements (three are those of functionals that match molecular beams, one of them RPBE), the mean absolute error was 0.41 eV (46% of the mean size) in rev-vdW-DF2, 0.50 (55%) in r²SCAN+rVV10, 0.35 (39%) in optB88-vdW and 0.16 (18%) in RPBE. On average rev-vdW-DF2 put the 7 from the gas 0.56 eV (77%) too low, the 5 splittings on the surface 0.29 eV (31%) too low and the 3 recombinations 0.28 eV (22%) too high. In rev-vdW-DF2, 29 differences between them of over 0.2 eV (0.87 on average) were 58% off, and 86% had the right sign. So rev-vdW-DF2 missed our pass mark (0.2 eV and 25%, with differences under 50% off and 85% right in sign). RPBE met it. Trends between faces are barely tested. No measured case had a halogen, a precursor or a large ligand, or was on Mo or a silicide.", "In all 26 whole reactions that were checked against tabulated enthalpies (of metal halides, carbonyls and RuO₄), all four methods put the way from the gaseous precursor to the film too far uphill, by a mean 1.6 to 1.9 eV a molecule (47% to 57% of the mean size). Their spread doesn't show this error, and how it's shared among the steps is unknown.", "That check is of clean faces. Among spectators only two values were checked, water's binding among O on Ru and CO's barrier to burning among O on Rh (with 0.44 of a layer, against the measured 0.5), and the mean absolute error was 0.18 eV (20% of the mean size) in rev-vdW-DF2, 0.33 (37%) in r²SCAN+rVV10, 0.18 (21%) in optB88-vdW and 0.27 (30%) in RPBE. These are too few for a pass.", "A lower arrangement may exist. A fragment that is no step's reactant has seldom had such a start.", "Of 161 random states and tops on covered faces, a search twice as long from another seed found one lower by over 0.1 eV for 29 (18%), by 1.12 eV at most, and only a higher one for 25. It found one for 1 of the 2 that had none.", "In 14 random cases with no spin in the narrower cells, VASP's r²SCAN+rVV10 gave the saddles' heights over their two ends within 0.008 eV of this program's on average (1.0% of their mean size), and 0.04 eV at worst."], "outcome": "The top is a saddle that was converged on DFT's forces, with a negative curvature along its mode. DFT relaxations from its two sides gave the structures before and after it. Those could stop at 0.05 eV/Å, so either may be a shelf and no true minimum. It's the highest point of a path of several stages, not all of which DFT followed. The reactants are still whole on both sides of this saddle, so it only changes how they're bound. ", "top_above_the_reactants_eV": {"covered": {"rev-vdW-DF2": 2.22, "r²SCAN+rVV10": 2.4, "optB88-vdW": 2.23, "RPBE": 2.48, "range": "0.26 eV, 11% of their mean size (0.18 eV without RPBE)"}, "clean": {"rev-vdW-DF2": 1.44, "r²SCAN+rVV10": 1.61, "optB88-vdW": 1.37, "RPBE": 1.63}}, "top_above_the_free_molecule_eV": {"covered": {"rev-vdW-DF2": -2.56, "r²SCAN+rVV10": -3.01, "optB88-vdW": -2.22, "RPBE": 0.73, "range": "3.74 eV, 176% of their mean size (0.79 eV without RPBE)", "signs": "differ, but only by RPBE's"}, "clean": {"rev-vdW-DF2": -3.73, "r²SCAN+rVV10": -4.14, "optB88-vdW": -3.48, "RPBE": -0.7}}, "rise_of_the_top_from_the_clean_face_eV": {"rev-vdW-DF2": 1.18, "r²SCAN+rVV10": 1.13, "optB88-vdW": 1.26, "RPBE": 1.43, "range": "0.30 eV, 24% of their mean size (0.13 eV without RPBE)", "signs": "agree"}, "rates": {"about": "By transition-state theory, at kT/h over the highest in free energy of the top and the two sides, with no tunnelling, diffusion or count of equivalent paths. Where two fragments meet, a constant is per site, and is to be multiplied by both coverages. The adsorbate's atoms vibrate harmonically on a rigid slab, with imaginary modes and those under 50 cm⁻¹ raised to that, which understates the entropy of what is loosely bound. They leave out the layer's own vibrations and the entropy of its arrangements. The products apart have no energy here, so no rise to them is counted.", "°C": [200, 300, 400], "forward": {"rev-vdW-DF2_zero_point_change_to_the_top_eV": -0.13, "rev-vdW-DF2_prefactor_over_the_top_at_300_°C_per_s": "1.6e+13", "log10_rate_constant_per_s": {"rev-vdW-DF2": [-9.2, -5.2, -2.4], "r²SCAN+rVV10": [-11.1, -6.7, -3.7], "optB88-vdW": [-9.3, -5.3, -2.5], "RPBE": [-12.0, -7.5, -4.4], "range": [2.8, 2.3, 2.0], "range_without_RPBE": [1.9, 1.5, 1.3]}}, "from_the_gas": {"about": "Of an ideal gas that is trapped at every collision, and then either leaves or takes this step, on 15 sites a nm². It assumes a free way to where the path begins, which may be a ready hole in the layer, so the real chance may be orders of magnitude lower.", "collisions_per_site_and_s_at_10_Pa": [5000.0, 4600.0, 4200.0], "log10_chance_per_collision_if_the_way_in_is_free": {"rev-vdW-DF2": [0.0, 0.0, 0.0], "r²SCAN+rVV10": [0.0, 0.0, 0.0], "optB88-vdW": [0.0, 0.0, 0.0], "RPBE": [-12.9, -11.8, -11.0], "range": [12.9, 11.8, 11.0], "range_without_RPBE": [0.0, 0.0, 0.0]}}}, "in_rev-vdW-DF2": {"apart": {"Mo(CH2CHCH2)Cp(CO)2*": "Mo to 4 Mo; C to 2 Mo; C to 1 Mo; C to 3 Mo (×3); O to 2 Mo (×2)"}, "along_the_path": {"before": {"eV_against_the_top_on_the_structures_mesh": -1.17, "parting_Mo1–C10_Å": 2.32, "bonded": "Mo to 4 Mo; C to 2 Mo (×3); H to 1 Mo (×2); C to 3 Mo (×2); O to 3 Mo; O to 1 Mo"}, "top": {"eV_against_the_top_on_the_structures_mesh": 0.0, "parting_Mo1–C10_Å": 2.3, "bonded": "Mo to 4 Mo; C to 2 Mo (×3); H to 1 Mo (×2); C to 1 Mo; C to 3 Mo (×2); O to 3 Mo; O to 1 Mo"}, "after": {"eV_against_the_top_on_the_structures_mesh": -0.58, "parting_Mo1–C10_Å": 2.29, "bonded": "Mo to 4 Mo; C to 2 Mo (×5); H to 1 Mo; C to 1 Mo; C to 3 Mo; O to 2 Mo; O to 1 Mo"}}, "at_the_top": {"bonds_to_the_slab_Å": {"Mo1–Mo(s)": [2.46, 2.79, 2.97, 3.09], "C2–Mo(s)": [2.24, 2.5], "H3–Mo(s)": [2.16], "C5–Mo(s)": [2.47, 2.61], "C7–Mo(s)": [2.27, 2.38], "H8–Mo(s)": [2.11], "C14–Mo(s)": [2.45], "C20–Mo(s)": [2.06, 2.18, 2.46], "O21–Mo(s)": [2.29, 2.32, 2.37], "C22–Mo(s)": [2.13, 2.21, 2.25], "O23–Mo(s)": [2.14]}, "own_bonds_Å": {"Mo1–C5": 2.65, "C2–C5": 1.48, "C5–C7": 1.47, "Mo1–C10": 2.3, "C10–C12": 1.42, "C12–C14": 1.43, "C14–C16": 1.43, "Mo1–C18": 2.36, "C10–C18": 1.45, "C16–C18": 1.42, "Mo1–C20": 2.17, "C20–O21": 1.35, "Mo1–C22": 2.19, "C22–O23": 1.31}, "bader_charge_e": -2.81, "bader_charges_e": {"Mo1": 0.89, "C2": -0.34, "C5": -0.22, "C7": -0.35, "C10": -0.19, "C12": -0.05, "C14": -0.2, "C16": -0.06, "C18": -0.18, "C20": -0.24, "O21": -1.08, "C22": -0.12, "O23": -1.06}, "work_function_eV": {"the_layer_alone": 5.01, "with_it": 4.56}, "wavenumbers_cm-1": "72i 65 85 91 130 157 162 165 175 178 183 201 266 278 281 299 307 329 350 364 416 423 449 479 489 519 540 568 576 643 677 704 726 798 803 841 853 860 949 963 964 972 1012 1015 1028 1038 1054 1075 1078 1132 1160 1218 1243 1302 1321 1346 1369 1378 1389 2562 2580 2693 2983 3012 3034 3075 3103 3115 3122", "to_the_nearest_spectators_Å": ["O21–O(l) 2.87", "O21–O(l) 3.14", "H4–O(l) 3.18"], "structure_Å": "Mo1 0.00 0.00 1.91; C2 -2.06 2.98 1.92; H3 -2.16 4.11 2.03; H4 -2.82 2.51 2.55; C5 -0.67 2.55 2.16; H6 -0.54 1.85 3.03; C7 0.43 3.50 1.93; H8 0.07 4.57 1.97; H9 1.29 3.44 2.60; C10 -0.53 -1.38 3.68; H11 -1.17 -0.79 4.34; C12 -0.97 -2.54 2.97; H13 -2.01 -2.85 2.88; C14 0.17 -3.27 2.51; H15 0.17 -4.36 2.33; C16 1.32 -2.51 2.88; H17 2.36 -2.80 2.72; C18 0.92 -1.36 3.61; H19 1.59 -0.71 4.17; C20 1.92 0.88 1.41; O21 3.12 0.27 1.55; C22 -2.11 0.13 1.36; O23 -3.15 -0.32 2.02; Mo(s) 1.80 -0.68 -0.11; Mo(s) 0.95 2.19 0.15; Mo(s) -0.87 -0.91 -0.19; Mo(s) -1.73 1.77 0.06; Mo(s) -2.69 4.39 -0.05; Mo(s) 0.01 4.59 -0.15; Mo(s) -0.01 -3.34 0.07; Mo(s) 3.61 1.99 0.00; Mo(s) 4.50 -0.68 -0.01; Mo(s) -3.57 -0.78 -0.02; O(l) 5.97 0.10 1.17; O(l) 5.05 2.73 1.22; O(l) -5.68 2.63 1.16"}}, "notes": ["On the clean face, the reactants are still whole on both sides of the saddle, so it only changes how they're bound. "], "doubts": ["The barrier to getting through the layer from the gas has no estimate here, and may be what limits this step.", "Some of these results are doubtful; see the notes after them."], "notes_on_the_results": {"doubts": ["On PET-MAD 19 of 112 starts of Mo(CH2CHCH2)Cp(CO)2* on the clean face broke up, so it may split as it lands. Its state is only the lowest that stayed whole."]}, "run_times": ["a search for a fragment's layers with the learned potential PET-MAD (137 atoms): 3,365 s on 16 vCPUs (AMD EPYC).", "anneals by molecular dynamics, and relaxations with a learned potential, and not DFT (108 atoms): 168 s on one shared H100.", "relaxations with a learned potential, and not DFT (108 atoms): 2 s on one shared H100.", "rev-vdW-DF2 relaxation of a slab in our DFT code, 4 runs (108 atoms): 84 to 111 s each on 16 vCPUs (AMD EPYC).", "rev-vdW-DF2 single point on a slab in our DFT code, with a search for lower electronic states, 4 runs (108 to 131 atoms): 52 to 938 s each on 16 vCPUs (AMD EPYC).", "a search for a fragment's poses with the learned potential PET-MAD (123 atoms): 1,533 s on 16 vCPUs (AMD EPYC).", "a search for a step's saddles with the learned potential PET-MAD, 2 runs (123 to 131 atoms): 3,701 to 4,158 s each on 16 vCPUs (AMD EPYC, Intel Xeon).", "a search for a fragment's poses among spectators with the learned potential PET-MAD (131 atoms): 1,459 s on 16 vCPUs (AMD EPYC).", "rev-vdW-DF2 search for a saddle and its ends in our DFT code, with the learned potential PET-MAD choosing the steps (131 atoms): 11,504 s on 16 vCPUs (AMD EPYC).", "r²SCAN+rVV10 single point on a slab in our DFT code, with a search for lower electronic states, 2 runs (108 to 131 atoms): 346 to 1,149 s each on 16 vCPUs (AMD EPYC, Intel Xeon).", "optB88-vdW single point on a slab in our DFT code, with a search for lower electronic states, 2 runs (108 to 131 atoms): 77 to 369 s each on 16 vCPUs (AMD EPYC, Intel Xeon).", "RPBE single point on a slab in our DFT code, with a search for lower electronic states, 2 runs (108 to 131 atoms): 107 to 122 s each on 16 vCPUs (AMD EPYC, Intel Xeon).", "rev-vdW-DF2 force constants of an adsorbate by finite differences in our DFT code, 4 runs (131 atoms): 1,242 to 3,040 s each on 16 vCPUs (AMD EPYC, Intel Xeon)."]}